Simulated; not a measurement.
{"formula": "Sr2HoRuO6", "space_group": "P2_1/c", "property": "electronic permittivity and Born charges", "method": {"name": "HSE06 perturbation theory, with the ions held, on the structure from r²SCAN, in its magnetic order", "program": "our DFT code", "known_error": "In our tests of HSE06 on 15 magnetic insulators, beside four in which it gave no value or didn't finish, the electronic permittivity was typically 6% from the measured one, and no crystal's mean error was much over 10%, except in two compounds of Eu, whose values were 20 and 51% too high, but no tested crystal had 4f in the core or had a moment on a 4d or 5d metal."}, "notes": ["The indices and the reflectance, at normal incidence, hold well below the gap and above the vibrations, and the polarisability is by Clausius and Mossotti's relation. A single permittivity is a mean over directions, and the single index and the reflectance follow from the mean electronic permittivity. The principal indices are listed lowest first, and the birefringence is their spread.", "Tensors have x along a and y in the plane of a and b, and a Born tensor is that of the atom at its site's listed position, with a row for each direction of the field. An element's sites are numbered in the structure's order.", "The structure's stability wasn't tested in HSE06.", "The remaining notes are on the crystal's structure and ground state.", "Ho is calculated as trivalent, with its 4f electrons held in the core, so their moment and levels are left out. Its PAW file is pslibrary's, regenerated with an added f projector that was set by agreement with VASP.", "r²SCAN can choose the wrong magnetic order, or give one to a crystal that really has none."], "caution": "Some of these results are doubtful; see the notes after them.", "structure": {"cell": {"a": 5.757, "b": 5.79, "c": 9.953, "beta": 125.02}, "sites": [["Sr", "4e", 0.2579, 0.0323, 0.7508], ["Ho", "2a", 0, 0, 0], ["Ru", "2d", 0.5, 0, 0.5], ["O", "4e", 0.1955, 0.0161, 0.2659], ["O", "4e", 0.2687, 0.7015, 0.0366], ["O", "4e", 0.3392, 0.2303, 0.038]], "relaxed_in": "r²SCAN", "starting_structure": "a measured one from the Crystallography Open Database"}, "values": {"electronic_permittivity": 4.82, "refractive_index": 2.19, "principal_refractive_indices": [2.187, 2.192, 2.204], "birefringence": 0.017, "reflectance_below_the_gap": 0.14, "electronic_polarisability_Å3_per_formula_unit": 18.2, "electronic_permittivity_tensor": [[4.79, 0, -0.02], [0, 4.81, 0], [-0.02, 0, 4.85]], "born_charges_e": [{"site": "Sr", "mean": 2.49, "tensor": [[2.53, -0.13, -0.1], [-0.16, 2.49, 0.07], [0.06, 0.13, 2.47]]}, {"site": "Ho", "mean": 5.17, "tensor": [[5.17, -0.46, 0.69], [0.39, 5.18, 0.03], [-0.58, 0.15, 5.17]]}, {"site": "Ru", "mean": 6.16, "tensor": [[6.16, -0.18, -0.28], [0.08, 6.16, -0.07], [0.15, -0.04, 6.16]]}, {"site": "O1", "mean": -2.72, "tensor": [[-1.82, -0.01, -0.4], [-0.08, -1.63, 0.11], [-0.32, 0.08, -4.71]]}, {"site": "O2", "mean": -2.72, "tensor": [[-3.42, 1.52, 0.15], [1.46, -3.03, -0.11], [0.25, -0.12, -1.71]]}, {"site": "O3", "mean": -2.72, "tensor": [[-2.95, -1.43, 0.15], [-1.54, -3.5, 0.25], [0.23, 0.28, -1.72]]}]}, "ground_state": {"method": "r²SCAN", "program": "our DFT code", "energy_above_hull_meV_per_atom": 0, "magnetic_order_without_4f_moments": "antiferromagnetic"}, "notes_on_the_results": {"notes": ["Where the gap without exact exchange is narrow or closed, as it is here, HSE06's electronic permittivity can be far off.", "The remaining notes are on the crystal's structure and ground state.", "Without a U, the gap in r²SCAN of a compound with moments on an open d shell can be several times too narrow.", "The ground state leaves out spin–orbit coupling, which is strong on Ru, and can change or remove the moments, and with them the order and any gap."]}, "run_times": {"this_property": ["Our DFT code, HSE06 single point (20 atoms, 36 k-points, spin-polarised): 8.9 min on 16 vCPUs (Intel Xeon).", "Our DFT code, HSE06 DFPT permittivity and Born charges with their ground state (20 atoms, 36 k-points, spin-polarised): 45 min on 32 vCPUs (Intel Xeon).", "Together these used 26 vCPU-hours."]}}